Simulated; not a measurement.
{"formula": "KRh2O4", "space_group": "Pm", "property": "orbital make-up of the electronic states", "method": {"name": "r²SCAN, with Löwdin's projections of the states", "program": "our DFT code", "known_error": "In our tests on 61 crystals, our DFT code and VASP agreed within 0.05 eV on a centre and 1 point on a share nine times in ten, but another choice of orbitals often changes a share by 10 to 60% of itself, and typically moves a centre by 0.1 eV, or by 0.3 for an early metal's d and 0.7 for a metal's p."}, "notes": ["Our DFT code projects the states on free atoms' orbitals, made orthogonal by Löwdin's method, and our own script averages over energy, so counts and shares are approximate.", "A shell's centre is the mean energy of the middle 80% of its filled states, over all its element's atoms, and its marks are the means around their 10% and 90% points. Its count includes its share of the bonds, so a formally empty shell has one too.", "What a shell has below the lowest energy that is counted, as in the 2s bands of N, O and F, is left out, so its count can be short.", "Energies are from the Fermi level, and states are counted down to −12 eV, or −17 for K 3p. A shell may have gaps between its marks, so its centre is a mean and needn't be a level. Weight in a distant band can pull a mark far out, and the centre too.", "Densities of states are of both spins, and are converged to about 5%, except beside narrow peaks and in dips. Those at the Fermi level are averaged over about 0.1 eV, so beside a steep edge they take in its tail.", "The empty d shell of K isn't projected on, though those of Ca, Sr and Ba are. So the other atoms' figures take in part of that weight, and can read up to about a fifth higher than they would beside one of those three.", "The rest of the states lies in shells that aren't named, such as most elements' outer s, or in no orbital, as between the atoms. Most metals' empty p shells aren't projected on, so their neighbours' counts and shares take in part of that weight.", "The remaining notes are on the crystal's structure and ground state.", "Without a U, r²SCAN can turn an insulating oxide or halide with moments into a metal.", "r²SCAN can give a metal moments that are too large, or that the real one lacks, and can choose the wrong order."], "caution": "The crystal's structure or ground state is in some doubt; see the notes after the results.", "structure": {"cell": {"a": 5.275, "b": 3.105, "c": 6.41, "beta": 106.73}, "sites": [["K", "1a", 0, 0, 0], ["Rh", "1a", 0.1655, 0, 0.514], ["Rh", "1b", 0.6641, 0.5, 0.5038], ["O", "1a", 0.5553, 0, 0.6604], ["O", "1a", 0.7787, 0, 0.3509], ["O", "1b", 0.0552, 0.5, 0.6732], ["O", "1b", 0.2692, 0.5, 0.3501]], "relaxed_in": "r²SCAN", "starting_structure": "a calculated one, made by putting other elements into a structure from the Materials Project or the Crystallography Open Database and relaxing it with the learned potential PET-OMat"}, "values": {"filled_shells": {"K 3p": {"electrons_per_atom": 6.0, "centre_eV": -13.49, "lower_mark_eV": -14.0, "upper_mark_eV": -13.3}, "Rh 4d": {"electrons_per_atom": 7.2, "centre_eV": -2.69, "lower_mark_eV": -6.3, "upper_mark_eV": -0.3}, "O 2p": {"electrons_per_atom": 4.9, "centre_eV": -4.17, "lower_mark_eV": -6.4, "upper_mark_eV": -1.1}}, "states_at_the_fermi_level_per_eV_per_atom": 0.45, "mean_states_per_eV_per_atom_in_ranges_from_the_fermi_level": {"−1.5 to 0 eV": 0.98, "−0.3 to 0 eV": 1.01, "0 to 0.3 eV": 0.4, "0 to 1.5 eV": 0.096}, "shares_at_the_fermi_level_percent": {"Rh 4d": 60, "O 2p": 37, "the rest": 2}, "states_at_the_fermi_level_per_eV_per_atom_of_its_element": {"Rh 4d": 0.94, "O 2p": 0.29}}, "ground_state": {"method": "r²SCAN", "program": "our DFT code", "energy_above_hull_meV_per_atom": 30, "magnetic_order": "ferrimagnetic", "kind_of_order_is_decided_in_this_method": false}, "notes_on_the_results": {"notes": ["Within 1.5 eV of the Fermi level the density of states, per eV and atom and averaged over about 0.1 eV, is highest (1.50) at −1.00 eV. It stays above half of that from −1.23 to −0.08 eV. Within 1.5 eV of the Fermi level it is lowest (0.000) at +1.30 eV.", "The remaining notes are on the crystal's structure and ground state.", "Another structure of this formula, one built by analogy with a form of NaFe₂O₄, in space group Pmmn, lies 29 meV per atom below the crystal.", "The magnetic order is undecided, since the lowest states are too close to rank with confidence."]}, "run_times": {"this_property": ["Our DFT code, r²SCAN single point with density of states, 2 runs (7 atoms, 3,003-point k-mesh for the density of states, spin-polarised): 2.4 min (462 k-points) and 4.3 min (1,683 k-points) on 16 vCPUs (Intel Xeon)."]}}